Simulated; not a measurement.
{"step": "Cu(dmap)2* → Cu(CH3N(CH3)CH2C(CH3)O)(dmap)* + H*", "covered_by": "C2H5*, 5 in the cell, or 2.7 a nm²", "abbreviations": {"dmap": "1-dimethylamino-2-propoxide, C5H12NO"}, "face": "θ-CuAl₂(001)", "about": "Part of a network of reactions for the thermal atomic layer deposition of CuAl2 on itself. The slab was cut from the crystal at rev-vdW-DF2's lattice (a = 6.044, c = 4.870 Å), and is 7.1 Å thick, with its lowest 55% of atoms held and Al outermost. In rev-vdW-DF2 it had the lowest surface energy of 29 endings of 9 low-index faces that aren't polar, each in its smallest cell, at chemical potentials midway between those of the film's equilibria with its two neighbouring solids. In rev-vdW-DF2's tests of this slab with Cl, CO and an adatom, a finer k-mesh than the energies' moved an energy of adsorption by up to 0.07 eV (5.8%), a wider cell (where the site was the same) by 0.02 eV (1.8%), and more held layers by 0.10 eV (8.0%), where the percentages are of those energies' mean size. The film is taken to be this form of the crystal, though it may grow in another, or be amorphous.", "method": "Plane-wave PAW DFT in our DFT code. rev-vdW-DF2 made the structures and vibrations, from starts that learned potentials proposed, and r²SCAN+rVV10, optB88-vdW and RPBE are single points on those structures. optB88-vdW is close kin to rev-vdW-DF2, so their agreement shows little. RPBE has no dispersion, so it binds large fragments too weakly, to the slab and to each other. A star marks what is adsorbed. Energies are electronic, with no zero-point energy unless they say so. PET-MAD ran with D3 dispersion. The slab is Al80Cu30, with its lowest 60 atoms held, in a cell of 1.83 nm² by 25 Å, with a dipole correction. Its k-mesh is 2×2 shifted for structures and 3×3 for energies, which are extrapolated from a Gaussian smearing of 0.2 eV. Each energy had a search for lower electronic states. rev-vdW-DF2's also tested for a magnet, and the other methods have spin only where it found one. In a bond or a structure the slab's atoms are marked (s) and the layer's (l), and z is from the slab's highest atom under the layer alone. Atoms count as bonded within 1.22 times the sum of their covalent radii plus 0.1 Å, and hollows of different stacking aren't told apart. Wavenumbers are with the slab held still, so by the reduced mass the stretch of a bond to one of its atoms is too low, by up to about half where that atom is much the lighter. The layer is held still too, so the stretch of a heavy atom's bond to one of its light atoms can be several times too low. The layer's copies are spectators, and whatever the equation names is added to them. Every structure has that same count, which stay whole on the slab but are arranged anew, and its energy is taken against the layer alone, as its own search arranged it, which needn't be the lowest way. What is added can squeeze the spectators into the rest of a small cell, which can cost more than on a wide face at this coverage. Only a metal atom that is added, bare or in a complex, may bond to spectators, and not if one of its ligands is their like. Any other bond to one counts as another species, and so as another step. Whether such a layer would form, or last at a process's temperature, isn't tested here. Each reactant and product is at its lowest found, in a cell of its own with the whole layer. But Cu(dmap)2* was sought by landing the free molecule, so a lower form may lie behind a barrier. A path may pass through such a form, and the values still count from the given one.", "the_layer_alone_in_rev-vdW-DF2": {"copies_by_their_bonds": {"C to 1 Al": 5}}, "search": "The learned potential PET-MAD began 18 scans and 40 guesses with the bonds half made, tried tops in 64 further arrangements of the spectators, and refined the lowest. A further search put DFT's top on the clean face among the spectators. DFT tried only the lowest few paths, and a lower one may exist. Moves between sites, of the spectators too, are taken to be faster than the step.", "known_errors": ["Against 15 barriers of small molecules on Ru, Rh, Ir and NiAl, derived from measurements (three are those of functionals that match molecular beams, one of them RPBE), the mean absolute error was 0.41 eV (46% of the mean size) in rev-vdW-DF2, 0.50 (55%) in r²SCAN+rVV10, 0.35 (39%) in optB88-vdW and 0.16 (18%) in RPBE. On average rev-vdW-DF2 put the 7 from the gas 0.56 eV (77%) too low, the 5 splittings on the surface 0.29 eV (31%) too low and the 3 recombinations 0.28 eV (22%) too high. In rev-vdW-DF2, 29 differences between them of over 0.2 eV (0.87 on average) were 58% off, and 86% had the right sign. So rev-vdW-DF2 missed our pass mark (0.2 eV and 25%, with differences under 50% off and 85% right in sign). RPBE met it. Trends between faces are barely tested. No measured case had a halogen, a precursor or a large ligand, or was on Mo or a silicide.", "In all 26 whole reactions that were checked against tabulated enthalpies (of metal halides, carbonyls and RuO₄), all four methods put the way from the gaseous precursor to the film too far uphill, by a mean 1.6 to 1.9 eV a molecule (47% to 57% of the mean size). Their spread doesn't show this error, and how it's shared among the steps is unknown.", "That check is of clean faces. Among spectators only two values were checked, water's binding among O on Ru and CO's barrier to burning among O on Rh (with 0.44 of a layer, against the measured 0.5), and the mean absolute error was 0.18 eV (20% of the mean size) in rev-vdW-DF2, 0.33 (37%) in r²SCAN+rVV10, 0.18 (21%) in optB88-vdW and 0.27 (30%) in RPBE. These are too few for a pass.", "A lower arrangement may exist. A fragment that is no step's reactant has seldom had such a start.", "Of 161 random states and tops on covered faces, a search twice as long from another seed found one lower by over 0.1 eV for 29 (18%), by 1.12 eV at most, and only a higher one for 25. It found one for 1 of the 2 that had none.", "In 14 random cases with no spin in the narrower cells, VASP's r²SCAN+rVV10 gave the saddles' heights over their two ends within 0.008 eV of this program's on average (1.0% of their mean size), and 0.04 eV at worst."], "outcome": "The top is a saddle that was converged on DFT's forces, with a negative curvature along its mode. DFT relaxations from its two sides gave the structures before and after it. Those could stop at 0.05 eV/Å, so either may be a shelf and no true minimum.", "top_above_the_reactants_eV": {"covered": {"rev-vdW-DF2": 1.55, "r²SCAN+rVV10": 1.96, "optB88-vdW": 1.53, "RPBE": 1.45, "range": "0.51 eV, 31% of their mean size (0.43 eV without RPBE)"}, "clean": {"rev-vdW-DF2": 1.51, "r²SCAN+rVV10": 1.81, "optB88-vdW": 1.43, "RPBE": 1.34}}, "top_above_the_free_molecule_eV": {"covered": {"rev-vdW-DF2": -3.2, "r²SCAN+rVV10": -3.17, "optB88-vdW": -3.58, "RPBE": -0.14, "range": "3.44 eV, 136% of their mean size (0.41 eV without RPBE)", "signs": "agree"}, "clean": {"rev-vdW-DF2": -3.34, "r²SCAN+rVV10": -3.24, "optB88-vdW": -3.59, "RPBE": -1.3}}, "rise_of_the_top_from_the_clean_face_eV": {"rev-vdW-DF2": 0.14, "r²SCAN+rVV10": 0.08, "optB88-vdW": 0.0, "RPBE": 1.16, "range": "1.16 eV, 336% of their mean size (0.14 eV without RPBE)", "signs": "too near zero to tell"}, "entrance": "PET-MAD pressed the molecule through the layer onto the slab and lifted it off in several ways, and DFT relaxed only the highest point of the lowest one or two, with the height of its centre held and springs that keep its bonds from stretching far, which can raise it. A point whose layer then moved by over 0.8 Å is passed over, so the easiest way in may be lower. It lay 5.6 Å from the slab, and at -0.20 eV against the free molecule in rev-vdW-DF2. So no clear barrier over the gas was seen, but the potential may hide one further in. The layer moved by up to 0.7 Å in that relaxation, so a point further in may lie higher.", "rates": {"about": "By transition-state theory, at kT/h over the highest in free energy of the top and the two sides, with no tunnelling, diffusion or count of equivalent paths. Where two fragments meet, a constant is per site, and is to be multiplied by both coverages. The adsorbate's atoms vibrate harmonically on a rigid slab, with imaginary modes and those under 50 cm⁻¹ raised to that, which understates the entropy of what is loosely bound. They leave out the layer's own vibrations and the entropy of its arrangements. The products apart have no energy here, so no rise to them is counted.", "°C": [200, 300, 400], "forward": {"rev-vdW-DF2_zero_point_change_to_the_top_eV": -0.2, "rev-vdW-DF2_prefactor_over_the_top_at_300_°C_per_s": "2.2e+13", "log10_rate_constant_per_s": {"rev-vdW-DF2": [-1.1, 1.5, 3.3], "r²SCAN+rVV10": [-5.5, -2.1, 0.3], "optB88-vdW": [-0.9, 1.7, 3.5], "RPBE": [-0.1, 2.3, 4.0], "range": [5.4, 4.4, 3.7], "range_without_RPBE": [4.6, 3.8, 3.2]}}, "from_the_gas": {"about": "Of an ideal gas that is trapped at every collision, and then either leaves or takes this step, on 15 sites a nm². It assumes a free way to where the path begins, which may be a ready hole in the layer, so the real chance may be orders of magnitude lower.", "collisions_per_site_and_s_at_10_Pa": [4900.0, 4500.0, 4100.0], "log10_chance_per_collision_if_the_way_in_is_free": {"rev-vdW-DF2": [0.0, 0.0, 0.0], "r²SCAN+rVV10": [0.0, 0.0, 0.0], "optB88-vdW": [0.0, 0.0, 0.0], "RPBE": [-4.3, -4.6, -4.8], "range": [4.3, 4.6, 4.8], "range_without_RPBE": [0.0, 0.0, 0.0]}}}, "in_rev-vdW-DF2": {"apart": {"Cu(dmap)2*": "Cu to 3 Al; O to 1 Al; N to 1 Al; O to 2 Al"}, "along_the_path": {"before": {"eV_against_the_top_on_the_structures_mesh": -1.24, "parting_C6–H7_Å": 1.11, "bonded": "Cu to 3 Al; O to 1 Al (×2); N to 1 Al"}, "top": {"eV_against_the_top_on_the_structures_mesh": 0.0, "parting_C6–H7_Å": 1.97, "bonded": "Cu to 3 Al; H to 2 Al; O to 1 Al (×2); N to 1 Al"}, "after": {"eV_against_the_top_on_the_structures_mesh": -0.06, "parting_C6–H7_Å": 2.56, "bonded": "Cu to 3 Al; H to 2 Al; O to 1 Al (×2); N to 1 Al"}}, "at_the_top": {"bonds_to_the_slab_Å": {"Cu1–Al(s)": [2.36, 2.49, 2.61], "H7–Al(s)": [1.75, 2.01], "O8–Al(s)": [1.85], "N12–Al(s)": [2.17], "O27–Al(s)": [1.79]}, "own_bonds_Å": {"C2–C6": 1.5, "C6–O8": 1.31, "C6–C9": 1.5, "C9–N12": 1.5, "N12–C13": 1.48, "N12–C17": 1.48, "C21–C25": 1.53, "C25–O27": 1.41, "C25–C28": 1.53, "Cu1–N31": 2.04, "C28–N31": 1.49, "N31–C32": 1.48, "N31–C36": 1.48}, "bader_charge_e": -2.72, "bader_charges_e": {"Cu1": -0.53, "C2": 0.02, "C6": 0.63, "O8": -1.33, "C9": 0.24, "N12": -1.09, "C13": 0.29, "C17": 0.28, "C21": 0.01, "C25": 0.56, "O27": -1.35, "C28": 0.3, "N31": -0.95, "C32": 0.3, "C36": 0.3}, "work_function_eV": {"the_layer_alone": 4.24, "with_it": 3.13}, "wavenumbers_cm-1": "427i 54 73 76 85 92 99 109 116 125 140 150 164 169 174 190 194 200 226 238 247 248 270 280 287 299 308 323 329 357 404 408 451 459 464 492 514 516 546 568 758 810 828 865 868 892 903 942 944 968 988 990 1001 1009 1057 1067 1068 1088 1113 1118 1140 1162 1170 1200 1209 1221 1238 1258 1274 1298 1325 1327 1332 1343 1345 1360 1374 1390 1402 1407 1411 1412 1416 1420 1424 1427 1428 1433 1435 1440 1444 1449 1452 1453 2827 2847 2867 2884 2891 2903 2910 2913 2935 2968 2983 2988 2993 3000 3002 3011 3011 3016 3031 3039 3042 3046 3052", "to_the_nearest_spectators_Å": ["H26–H(l) 2.05", "H5–H(l) 2.26", "H15–H(l) 2.26"], "structure_Å": "Cu1 0.00 0.00 1.37; C2 3.76 -0.69 3.12; H3 3.13 -0.44 4.01; H4 4.67 -1.16 3.51; H5 4.01 0.25 2.63; C6 2.99 -1.59 2.20; H7 4.11 -2.04 0.65; O8 2.13 -0.98 1.42; C9 2.74 -3.01 2.59; H10 2.76 -3.11 3.69; H11 1.74 -3.30 2.22; N12 3.70 -4.03 2.04; C13 3.30 -5.35 2.60; H14 3.36 -5.32 3.70; H15 3.98 -6.13 2.23; H16 2.28 -5.60 2.29; C17 5.09 -3.76 2.50; H18 5.44 -2.80 2.10; H19 5.74 -4.56 2.12; H20 5.13 -3.74 3.60; C21 -0.74 -4.07 3.67; H22 -1.34 -4.12 4.59; H23 0.32 -4.18 3.93; H24 -1.02 -4.91 3.03; C25 -0.97 -2.75 2.92; H26 -2.06 -2.60 2.82; O27 -0.37 -2.78 1.64; C28 -0.40 -1.60 3.77; H29 0.69 -1.72 3.83; H30 -0.81 -1.70 4.79; N31 -0.68 -0.22 3.29; C32 -2.13 0.06 3.31; H33 -2.29 1.11 3.01; H34 -2.54 -0.10 4.32; H35 -2.65 -0.58 2.59; C36 0.01 0.73 4.18; H37 -0.33 0.61 5.22; H38 1.10 0.57 4.14; H39 -0.21 1.76 3.86; Al(s) 0.84 1.80 -0.32; Al(s) -1.29 -0.30 -0.58; Al(s) 1.44 -1.18 -0.29; Al(s) 3.59 -3.84 -0.11; Al(s) 4.51 -0.96 -0.67; Al(s) -0.80 -3.39 0.01; H(l) -2.97 -4.40 2.42; H(l) 6.14 0.02 1.93; H(l) 3.15 -8.22 1.94"}}, "notes": ["Past the top further bonds part, to give Cu(dmap)* + CH3N(CH3)CH2C(CH3)O* + H*, so the path doesn't end at the equation's products."], "doubts": ["Some of these results are doubtful; see the notes after them."], "notes_on_the_results": {"doubts": ["Cu(dmap)2*, with the layer, moves an atom of the slab by about 0.95 Å, so it doesn't simply lie on the face as that was cut.", "In rev-vdW-DF2 1 of 5 starts of Cu(dmap)2* didn't stay as they were. The lowest of those became Cu(dmap)* + dmap*, 0.02 eV above the given state, which may be short-lived.", "Cu(dmap)2* on the clean face is 0.27 eV higher in rev-vdW-DF2 in the lowest pose found with no bond past the usual limit."]}, "run_times": ["a search for a fragment's layers with the learned potential PET-MAD (250 atoms): 13,438 s on 16 vCPUs (AMD EPYC).", "anneals by molecular dynamics, and relaxations with a learned potential, and not DFT (145 atoms): 63 s on one shared H100.", "relaxations with a learned potential, and not DFT (145 atoms): 2 s on one shared H100.", "rev-vdW-DF2 relaxation of a slab in our DFT code, 5 runs (145 atoms): 210 to 400 s each on 16 vCPUs (AMD EPYC, Intel Xeon).", "rev-vdW-DF2 single point on a slab in our DFT code, with a search for lower electronic states, 3 runs (145 to 184 atoms): 80 to 715 s each on 16 vCPUs (Intel Xeon).", "a search for a fragment's poses with the learned potential PET-MAD (149 atoms): 1,717 s on 16 vCPUs (AMD EPYC).", "a search for a step's saddles with the learned potential PET-MAD, 3 runs (149 to 184 atoms): 1,381 to 4,281 s each on 16 vCPUs (AMD EPYC, Intel Xeon).", "a search for a fragment's poses among spectators with the learned potential PET-MAD (184 atoms): 5,250 s on 16 vCPUs (Intel Xeon).", "rev-vdW-DF2 search for a saddle and its ends in our DFT code, with the learned potential PET-MAD choosing the steps, 3 runs (184 atoms): 554 to 1,881 s each on 16 vCPUs (AMD EPYC, Intel Xeon).", "r²SCAN+rVV10 single point on a slab in our DFT code, with a search for lower electronic states, 2 runs (145 to 184 atoms): 206 to 290 s each on 16 vCPUs (AMD EPYC).", "optB88-vdW single point on a slab in our DFT code, with a search for lower electronic states, 2 runs (145 to 184 atoms): 91 to 259 s each on 16 vCPUs (Intel Xeon).", "RPBE single point on a slab in our DFT code, with a search for lower electronic states, 2 runs (145 to 184 atoms): 69 to 423 s each on 16 vCPUs (AMD EPYC, Intel Xeon).", "rev-vdW-DF2 force constants of an adsorbate by finite differences in our DFT code, 7 runs (184 atoms): 897 to 1,777 s each on 16 vCPUs (AMD EPYC, Intel Xeon)."]}